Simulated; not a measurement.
{"formula": "Ti2FeAl2", "space_group": "I4_1/amd", "property": "orbital make-up of the electronic states", "method": {"name": "r²SCAN, with Löwdin's projections of the states", "program": "our DFT code", "known_error": "In our tests on 61 crystals, our DFT code and VASP agreed within 0.05 eV on a centre and 1 point on a share nine times in ten, but another choice of orbitals often changes a share by 10 to 60% of itself, and typically moves a centre by 0.1 eV, or by 0.3 for an early metal's d and 0.7 for a metal's p."}, "notes": ["Our DFT code projects the states on free atoms' orbitals, made orthogonal by Löwdin's method, and our own script averages over energy, so counts and shares are approximate.", "A shell's centre is the mean energy of the middle 80% of its filled states, over all its element's atoms, and its marks are the means around their 10% and 90% points. Its count includes its share of the bonds, so a formally empty shell has one too.", "Energies are from the Fermi level, and states are counted down to −12 eV, or −17 for Ti 3d and Al 3p. A shell may have gaps between its marks, so its centre is a mean and needn't be a level. Weight in a distant band can pull a mark far out, and the centre too.", "Densities of states are of both spins, and are converged to about 5%, except beside narrow peaks and in dips. Those at the Fermi level are averaged over about 0.1 eV, so beside a steep edge they take in its tail.", "The rest of the states lies in shells that aren't named, such as most elements' outer s, or in no orbital, as between the atoms. Most metals' empty p shells aren't projected on, so their neighbours' counts and shares take in part of that weight.", "The remaining notes are on the crystal's structure and ground state.", "r²SCAN puts the magnetic metals Cr, Fe and Co too low in energy beside many of their compounds, so one that has been made can seem unstable, most of all where that element is among its competing phases."], "caution": "The crystal's structure or ground state is in some doubt; see the notes after the results.", "structure": {"origin_choice": 2, "cell": {"a": 4.108, "c": 18.556}, "sites": [["Ti", "8e", 0, 0.25, 0.0543], ["Fe", "4a", 0, 0.75, 0.125], ["Al", "8e", 0, 0.25, 0.1992]], "relaxed_in": "r²SCAN", "starting_structure": "a calculated one from the Alexandria database"}, "values": {"filled_shells": {"Ti 3d": {"electrons_per_atom": 2.9, "centre_eV": -1.64, "lower_mark_eV": -3.9, "upper_mark_eV": -0.5}, "Fe 3d": {"electrons_per_atom": 7.0, "centre_eV": -1.65, "lower_mark_eV": -2.9, "upper_mark_eV": -0.7}, "Al 3p": {"electrons_per_atom": 2.5, "centre_eV": -2.63, "lower_mark_eV": -5.7, "upper_mark_eV": -0.6}}, "states_at_the_fermi_level_per_eV_per_atom": 0.2, "mean_states_per_eV_per_atom_in_ranges_from_the_fermi_level": {"−1.5 to 0 eV": 1.05, "−0.3 to 0 eV": 0.24, "0 to 0.3 eV": 0.27, "0 to 1.5 eV": 0.74}, "shares_at_the_fermi_level_percent": {"Ti 3d": 58, "Fe 3d": 24, "Al 3p": 11, "the rest": 7}, "states_at_the_fermi_level_per_eV_per_atom_of_its_element": {"Ti 3d": 0.29, "Fe 3d": 0.24, "Al 3p": 0.056}}, "ground_state": {"method": "r²SCAN", "program": "our DFT code", "energy_above_hull_meV_per_atom": 121, "magnetic_order": "ferrimagnetic", "kind_of_order_is_decided_in_this_method": false}, "notes_on_the_results": {"notes": ["Within 1.5 eV of the Fermi level the density of states, per eV and atom and averaged over about 0.1 eV, is highest (1.47) at −0.80 eV. It stays above half of that from −2.58 to −0.33 eV, which reaches beyond those 1.5 eV. Within 1.5 eV of the Fermi level it is lowest (0.17) at −0.10 eV.", "The remaining notes are on the crystal's structure and ground state.", "The magnetic order is undecided, since the lowest states are too close to rank with confidence. DFT often gives a metal weak moments that the real one lacks, so this one's may not be real."]}, "run_times": {"this_property": ["Our DFT code, r²SCAN single point with density of states (10 atoms, 9×9×9 k-mesh, 16×16×16 k-mesh for the density of states, spin-polarised): 58 s on 16 vCPUs (Intel Xeon)."]}}